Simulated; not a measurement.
{"formula": "Ti4ZnSiN2", "space_group": "P-6m2", "property": "orbital make-up of the electronic states", "method": {"name": "r²SCAN, with Löwdin's projections of the states", "program": "our DFT code", "known_error": "In our tests on 61 crystals, our DFT code and VASP agreed within 0.05 eV on a centre and 1 point on a share nine times in ten, but another choice of orbitals often changes a share by 10 to 60% of itself, and typically moves a centre by 0.1 eV, or by 0.3 for an early metal's d and 0.7 for a metal's p."}, "notes": ["Our DFT code projects the states on free atoms' orbitals, made orthogonal by Löwdin's method, and our own script averages over energy, so counts and shares are approximate.", "A shell's centre is the mean energy of the middle 80% of its filled states, over all its element's atoms, and its marks are the means around their 10% and 90% points. Its count includes its share of the bonds, so a formally empty shell has one too.", "What a shell has below the lowest energy that is counted, as in the 2s bands of N, O and F, is left out, so its count can be short.", "In our tests against measurement (in arXiv:1505.05245 and arXiv:2007.11150), r²SCAN put the d states of Zn and Cd 1.6 to 3.2 eV too high.", "Energies are from the Fermi level, and states are counted down to −12 eV, or −17 for Zn 3d. A shell may have gaps between its marks, so its centre is a mean and needn't be a level. Weight in a distant band can pull a mark far out, and the centre too.", "Densities of states are of both spins, and are converged to about 5%, except beside narrow peaks and in dips. Those at the Fermi level are averaged over about 0.1 eV, so beside a steep edge they take in its tail.", "The rest of the states lies in shells that aren't named, such as most elements' outer s, or in no orbital, as between the atoms. Most metals' empty p shells aren't projected on, so their neighbours' counts and shares take in part of that weight."], "structure": {"cell": {"a": 2.996, "c": 13.012}, "sites": [["Ti", "2g", 0, 0, 0.3455], ["Ti", "2h", "1/3", "2/3", 0.1689], ["Zn", "1a", 0, 0, 0], ["Si", "1d", "1/3", "2/3", 0.5], ["N", "2i", "2/3", "1/3", 0.2541]], "relaxed_in": "r²SCAN", "starting_structure": "a calculated one from the Open Quantum Materials Database"}, "values": {"filled_shells": {"Ti 3d": {"electrons_per_atom": 2.8, "centre_eV": -2.69, "lower_mark_eV": -6.3, "upper_mark_eV": -0.4}, "Zn 3d": {"electrons_per_atom": 9.9, "centre_eV": -6.96, "lower_mark_eV": -7.2, "upper_mark_eV": -6.7}, "Si 3p": {"electrons_per_atom": 2.9, "centre_eV": -3.77, "lower_mark_eV": -8.0, "upper_mark_eV": -1.7}, "N 2p": {"electrons_per_atom": 4.1, "centre_eV": -5.68, "lower_mark_eV": -6.8, "upper_mark_eV": -4.6}}, "states_at_the_fermi_level_per_eV_per_atom": 0.53, "mean_states_per_eV_per_atom_in_ranges_from_the_fermi_level": {"−1.5 to 0 eV": 0.49, "−0.3 to 0 eV": 0.45, "0 to 0.3 eV": 0.5, "0 to 1.5 eV": 0.66}, "shares_at_the_fermi_level_percent": {"Ti 3d": 81, "Si 3p": 6, "N 2p": 3, "Zn 3d": 1, "the rest": 9}, "states_at_the_fermi_level_per_eV_per_atom_of_its_element": {"Ti 3d": 0.86, "Zn 3d": 0.03, "Si 3p": 0.27, "N 2p": 0.066}}, "ground_state": {"method": "r²SCAN", "program": "our DFT code", "energy_above_hull_meV_per_atom": 78, "magnetic_order": "none"}, "notes_on_the_results": {"notes": ["Within 1.5 eV of the Fermi level the density of states, per eV and atom and averaged over about 0.1 eV, is highest (0.91) at +1.45 eV. Within 1.5 eV of the Fermi level it is lowest (0.26) at −0.40 eV."]}, "run_times": {"this_property": ["Our DFT code, r²SCAN single point with density of states (8 atoms, 588 k-points, 3,125-point k-mesh for the density of states): 35 s on 4 vCPUs (AMD EPYC)."]}}